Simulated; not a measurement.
{"pair": "Ar–Xe", "atomic_numbers": [18, 54], "series": ["Short-range repulsion between Ar and another atom", "Short-range repulsion between Xe and another atom"], "about": "The energy of two neutral atoms as they're pushed together, over that of the separate atoms in the same method. It sets how an ion scatters and slows in plasma etching, sputtering and implantation. Each value is that of the lowest electronic state found with the nuclei at rest. A real collision can be too fast to stay in that state, and can eject electrons, and in a solid the neighbours change the last few eV.", "method": "All-electron calculations in PySCF, spin-unrestricted, with scalar relativity (spin-free X2C), Gaussian nuclei, density fitting and no spin–orbit coupling. The basis is Dyall's uncontracted all-electron triple-zeta one, to which we added even-tempered diffuse functions, and d and f functions in its gaps. It has no counterpoise correction. Of the functionals, r²SCAN is the main one, and only ωB97M-V has a term for dispersion.", "search": "At each distance r²SCAN searched the spins and the numbers of filled σ, π, δ and φ orbitals, in the like double-zeta basis, with real orbitals and the symmetry C2v. It moved one electron at a time, tried the neighbouring distances' configurations and orbitals, and tried opposite spins on the two atoms. The other methods ranked up to twelve of its configurations within 2 eV of its lowest, in that basis. Its own lowest few and each of theirs were then run in the triple-zeta basis, where each method gives its lowest. They all start from r²SCAN's orbitals, so they can miss a state that it puts higher or lacks, as where Hartree–Fock would part the two spins further, or slide into another of the same symmetry. No solution's stability was tested, so one may be a saddle point, and too high. For each free atom, up to eight within 2 eV were run in every method. A d-block atom was also run from every high-spin filling of its s and d orbitals, and of their hybrids. Under about 100 eV, Hartree–Fock then made a like search of its own for the pair, and gives the lower of its two results. MP2 and CCSD(T) weren't run on that search's states.", "correlated_methods": "CCSD(T) is unrestricted MP2 in the triple-zeta basis, plus the difference between CCSD(T) and MP2 in the double-zeta one, without its highest empty orbitals. For the pair it's the lowest over the configurations that are lowest in r²SCAN, ωB97M-V or MP2. A run with an amplitude over 0.6 has broken down, and isn't counted, for the pair or for an atom. CCSD(T) also needs the same Hartree–Fock determinant in both bases. So under 100 eV it isn't given where a jump in the difference between their MP2 correlation energies suggests otherwise, as at about 0.2% of points. MP2 and CCSD(T) correlate the outer 26 of the 72 electrons, and are given only at distances where a gap still lies between those and the rest. In MP2 tests of four heavy pairs that freeze shallow shells, that raised the repulsion by up to 4% at 20 to 110 eV, and by up to 16% at a few eV.", "formulas": "ZBL, Kr–C and Molière aren't calculations of this pair. They're the general screened Coulomb formulas that simulators of sputtering and implantation use, with the last two on Firsov's screening length, as in SDTrimSP's manual (Mutzke et al., report IPP 2019-02).", "numerical_checks": "A sample of 89 pairs was searched again, about twice as widely. Atoms with open d shells are the hardest to search, and there is one such atom in 39 of those pairs, and two in 14. Of the sample's 1845 distances, the second search was over 0.05 eV lower at 5 (at worst by 0.08 eV, for Mg–La at 2.2 Å, or 4% of its energy of 2.11 eV), and the first at 4 (at worst by 0.12 eV, for Br–Zr at 2 Å, or 7.1% of its energy of -1.67 eV). At 24 test geometries of 12 pairs, a much finer grid, exact integrals on the same density, and dropping fewer nearly dependent functions each moved r²SCAN's repulsion by at most 0.004 eV, and at most 0.7%.", "lab_check": "Pairs of noble gases missed our check against 26 curves of 14 pairs, which were fitted to the scattering of fast beams between 1954 and 1974, and mostly come from one review (Leonas, Sov. Phys. Usp. 15, 266 (1973)). At the middles of those curves, from 0.4 to 78 eV, r²SCAN's closest approach is off by a mean 5.4% (the mark was 5%, the signed mean is +3.7% and the worst 13%), CCSD(T)'s by 5.4% and the ZBL formula's by 9.7%. In its changes between pairs, of a mean 0.61 Å, r²SCAN is off by 21% (the mark was a third), with the right sign in 219 of the 222 over 0.1 Å.", "free_atoms_in_r²SCAN": {"Ar": {"spin": 0, "highest_filled_level_eV": -10.71}, "Xe": {"spin": 0, "highest_filled_level_eV": -8.59}}, "energies_eV": [{"distance_Å": 0.25, "r²SCAN": 10014.3, "LDA": 9989.6, "PBE0": 10010.1, "ωB97M-V": 10015.9, "Hartree–Fock": 10032.9, "ZBL": 10064.0, "Kr–C": 9754.4, "Molière": 9790.1}, {"distance_Å": 0.3, "r²SCAN": 6596.9, "LDA": 6576.8, "PBE0": 6593.4, "ωB97M-V": 6598.4, "Hartree–Fock": 6611.1, "ZBL": 6517.6, "Kr–C": 6347.2, "Molière": 6606.0}, {"distance_Å": 0.35, "r²SCAN": 4451.3, "LDA": 4434.4, "PBE0": 4448.5, "ωB97M-V": 4452.5, "Hartree–Fock": 4464.1, "ZBL": 4406.3, "Kr–C": 4301.7, "Molière": 4664.2}, {"distance_Å": 0.4, "r²SCAN": 3131.0, "LDA": 3116.1, "PBE0": 3129.1, "ωB97M-V": 3132.5, "Hartree–Fock": 3144.3, "MP2": 3139.1, "CCSD(T)": 3139.6, "ZBL": 3080.7, "Kr–C": 3007.7, "Molière": 3399.6}, {"distance_Å": 0.45, "r²SCAN": 2284.7, "LDA": 2271.3, "PBE0": 2283.3, "ωB97M-V": 2286.4, "Hartree–Fock": 2298.5, "MP2": 2293.0, "CCSD(T)": 2293.5, "ZBL": 2212.9, "Kr–C": 2156.2, "Molière": 2535.1}, {"distance_Å": 0.5, "r²SCAN": 1719.7, "LDA": 1708.0, "PBE0": 1718.7, "ωB97M-V": 1721.4, "Hartree–Fock": 1732.7, "MP2": 1727.7, "CCSD(T)": 1728.3, "ZBL": 1625.0, "Kr–C": 1578.1, "Molière": 1922.7}, {"distance_Å": 0.6, "r²SCAN": 1006.7, "LDA": 997.3, "PBE0": 1006.0, "ωB97M-V": 1008.2, "Hartree–Fock": 1018.2, "MP2": 1013.1, "CCSD(T)": 1013.7, "ZBL": 922.9, "Kr–C": 888.9, "Molière": 1146.0}, {"distance_Å": 0.7, "r²SCAN": 611.4, "LDA": 604.3, "PBE0": 611.1, "ωB97M-V": 612.9, "Hartree–Fock": 621.1, "MP2": 616.0, "CCSD(T)": 616.7, "ZBL": 552.3, "Kr–C": 527.4, "Molière": 705.8}, {"distance_Å": 0.8, "r²SCAN": 398.1, "LDA": 392.9, "PBE0": 398.0, "ωB97M-V": 399.5, "Hartree–Fock": 405.5, "MP2": 401.3, "CCSD(T)": 401.8, "ZBL": 343.6, "Kr–C": 325.4, "Molière": 444.4}, {"distance_Å": 0.9, "r²SCAN": 270.8, "LDA": 266.3, "PBE0": 270.5, "ωB97M-V": 271.9, "Hartree–Fock": 277.0, "MP2": 272.7, "CCSD(T)": 273.2, "ZBL": 220.3, "Kr–C": 206.7, "Molière": 284.5}, {"distance_Å": 1.0, "r²SCAN": 189.5, "LDA": 185.6, "PBE0": 189.2, "ωB97M-V": 190.5, "Hartree–Fock": 195.0, "MP2": 190.9, "CCSD(T)": 191.5, "ZBL": 144.7, "Kr–C": 134.3, "Molière": 184.4}, {"distance_Å": 1.1, "r²SCAN": 134.2, "LDA": 130.8, "PBE0": 133.9, "ωB97M-V": 135.0, "Hartree–Fock": 139.1, "MP2": 135.3, "CCSD(T)": 135.8, "ZBL": 97.12, "Kr–C": 88.7, "Molière": 120.8}, {"distance_Å": 1.2, "r²SCAN": 95.1, "LDA": 92.29, "PBE0": 94.88, "ωB97M-V": 96.01, "Hartree–Fock": 98.97, "MP2": 95.93, "CCSD(T)": 96.37, "ZBL": 66.4, "Kr–C": 59.38, "Molière": 79.75}, {"distance_Å": 1.3, "r²SCAN": 67.84, "LDA": 65.02, "PBE0": 67.44, "ωB97M-V": 68.09, "Hartree–Fock": 71.1, "MP2": 67.8, "CCSD(T)": 68.22, "ZBL": 46.16, "Kr–C": 40.16, "Molière": 53.03}, {"distance_Å": 1.4, "r²SCAN": 48.95, "LDA": 46.49, "PBE0": 48.53, "ωB97M-V": 49.07, "Hartree–Fock": 51.6, "MP2": 48.82, "CCSD(T)": 49.2, "ZBL": 32.59, "Kr–C": 27.38, "Molière": 35.47}, {"distance_Å": 1.5, "r²SCAN": 36.2, "LDA": 34.1, "PBE0": 35.82, "ωB97M-V": 36.29, "Hartree–Fock": 38.44, "MP2": 36.11, "CCSD(T)": 36.42, "ZBL": 23.34, "Kr–C": 18.8, "Molière": 23.85}, {"distance_Å": 1.6, "r²SCAN": 27.27, "LDA": 25.47, "PBE0": 26.94, "ωB97M-V": 27.36, "Hartree–Fock": 29.27, "MP2": 27.27, "CCSD(T)": 27.53, "ZBL": 16.93, "Kr–C": 12.98, "Molière": 16.11}, {"distance_Å": 1.8, "r²SCAN": 15.65, "LDA": 14.34, "PBE0": 15.43, "ωB97M-V": 15.77, "Hartree–Fock": 17.3, "MP2": 15.75, "CCSD(T)": 15.97, "ZBL": 9.222, "Kr–C": 6.265, "Molière": 7.431}, {"distance_Å": 2.0, "r²SCAN": 8.904, "LDA": 7.929, "PBE0": 8.743, "ωB97M-V": 8.969, "Hartree–Fock": 10.09, "MP2": 8.924, "CCSD(T)": 9.107, "ZBL": 5.225, "Kr–C": 3.067, "Molière": 3.471}, {"distance_Å": 2.2, "r²SCAN": 4.98, "LDA": 4.257, "PBE0": 4.863, "ωB97M-V": 4.989, "Hartree–Fock": 5.781, "MP2": 4.931, "CCSD(T)": 5.07, "ZBL": 3.055, "Kr–C": 1.517, "Molière": 1.637}, {"distance_Å": 2.4, "r²SCAN": 2.723, "LDA": 2.198, "PBE0": 2.647, "ωB97M-V": 2.703, "Hartree–Fock": 3.255, "MP2": 2.649, "CCSD(T)": 2.75, "ZBL": 1.832, "Kr–C": 0.757, "Molière": 0.779}, {"distance_Å": 2.6, "r²SCAN": 1.451, "LDA": 1.076, "PBE0": 1.409, "ωB97M-V": 1.42, "Hartree–Fock": 1.806, "MP2": 1.376, "CCSD(T)": 1.448, "ZBL": 1.119, "Kr–C": 0.381, "Molière": 0.373}, {"distance_Å": 2.8, "r²SCAN": 0.749, "LDA": 0.485, "PBE0": 0.731, "ωB97M-V": 0.717, "Hartree–Fock": 0.989, "MP2": 0.685, "CCSD(T)": 0.734, "ZBL": 0.694, "Kr–C": 0.192, "Molière": 0.18}, {"distance_Å": 3.0, "r²SCAN": 0.372, "LDA": 0.188, "PBE0": 0.369, "ωB97M-V": 0.343, "Hartree–Fock": 0.536, "MP2": 0.321, "CCSD(T)": 0.354, "ZBL": 0.436, "Kr–C": 0.098, "Molière": 0.087}, {"distance_Å": 3.25, "r²SCAN": 0.142, "LDA": 0.028, "PBE0": 0.149, "ωB97M-V": 0.12, "Hartree–Fock": 0.245, "MP2": 0.106, "CCSD(T)": 0.126, "ZBL": 0.246, "Kr–C": 0.042, "Molière": 0.035}, {"distance_Å": 3.5, "r²SCAN": 0.046, "LDA": -0.025, "PBE0": 0.054, "ωB97M-V": 0.029, "Hartree–Fock": 0.111, "MP2": 0.02, "CCSD(T)": 0.033, "ZBL": 0.141, "Kr–C": 0.018, "Molière": 0.014}, {"distance_Å": 3.75, "r²SCAN": 0.009, "LDA": -0.035, "PBE0": 0.016, "ωB97M-V": -0.003, "Hartree–Fock": 0.049, "MP2": -0.01, "CCSD(T)": -0.002, "ZBL": 0.081, "Kr–C": 0.008, "Molière": 0.006}], "closest_approach": {"about": "The turning point of a head-on collision with that energy in the centre-of-mass frame, by interpolating each method's energies.", "values": [{"energy_eV": 1, "distance_Å": {"r²SCAN": 2.714, "LDA": 2.619, "PBE0": 2.705, "ωB97M-V": 2.704, "Hartree–Fock": 2.796, "MP2": 2.693, "CCSD(T)": 2.711, "ZBL": 2.647, "Kr–C": 2.32, "Molière": 2.333}, "formulas'_errors_in_%_of_r²SCAN's_distance": {"ZBL": -2.5, "Kr–C": -14.5, "Molière": -14.0}, "of_the_methods_but_Hartree–Fock": {"spread_in_%_of_r²SCAN's_distance": 3.5, "against_ZBL": "they disagree on the sign"}}, {"energy_eV": 3, "distance_Å": {"r²SCAN": 2.368, "LDA": 2.308, "PBE0": 2.359, "ωB97M-V": 2.367, "Hartree–Fock": 2.428, "MP2": 2.361, "CCSD(T)": 2.372, "ZBL": 2.207, "Kr–C": 2.006, "Molière": 2.039}, "formulas'_errors_in_%_of_r²SCAN's_distance": {"ZBL": -6.8, "Kr–C": -15.3, "Molière": -13.9}, "of_the_methods_but_Hartree–Fock": {"spread_in_%_of_r²SCAN's_distance": 2.7, "against_ZBL": "all stop the atoms farther apart"}}, {"energy_eV": 10, "distance_Å": {"r²SCAN": 1.959, "LDA": 1.923, "PBE0": 1.953, "ωB97M-V": 1.962, "Hartree–Fock": 2.003, "MP2": 1.961, "CCSD(T)": 1.967, "ZBL": 1.773, "Kr–C": 1.671, "Molière": 1.723}, "formulas'_errors_in_%_of_r²SCAN's_distance": {"ZBL": -9.5, "Kr–C": -14.7, "Molière": -12.1}, "of_the_methods_but_Hartree–Fock": {"spread_in_%_of_r²SCAN's_distance": 2.3, "against_ZBL": "all stop the atoms farther apart"}}, {"energy_eV": 30, "distance_Å": {"r²SCAN": 1.566, "LDA": 1.544, "PBE0": 1.562, "ωB97M-V": 1.567, "Hartree–Fock": 1.591, "MP2": 1.566, "CCSD(T)": 1.569, "ZBL": 1.424, "Kr–C": 1.376, "Molière": 1.442}, "formulas'_errors_in_%_of_r²SCAN's_distance": {"ZBL": -9.0, "Kr–C": -12.1, "Molière": -7.9}, "of_the_methods_but_Hartree–Fock": {"spread_in_%_of_r²SCAN's_distance": 1.6, "against_ZBL": "all stop the atoms farther apart"}}, {"energy_eV": 100, "distance_Å": {"r²SCAN": 1.185, "LDA": 1.177, "PBE0": 1.185, "ωB97M-V": 1.188, "Hartree–Fock": 1.197, "MP2": 1.188, "CCSD(T)": 1.189, "ZBL": 1.093, "Kr–C": 1.071, "Molière": 1.145}, "formulas'_errors_in_%_of_r²SCAN's_distance": {"ZBL": -7.8, "Kr–C": -9.7, "Molière": -3.4}, "of_the_methods_but_Hartree–Fock": {"spread_in_%_of_r²SCAN's_distance": 1.0, "against_ZBL": "all stop the atoms farther apart"}}, {"energy_eV": 300, "distance_Å": {"r²SCAN": 0.873, "LDA": 0.868, "PBE0": 0.872, "ωB97M-V": 0.874, "Hartree–Fock": 0.878, "MP2": 0.874, "CCSD(T)": 0.875, "ZBL": 0.83, "Kr–C": 0.817, "Molière": 0.888}, "formulas'_errors_in_%_of_r²SCAN's_distance": {"ZBL": -4.9, "Kr–C": -6.3, "Molière": 1.8}, "of_the_methods_but_Hartree–Fock": {"spread_in_%_of_r²SCAN's_distance": 0.7, "against_ZBL": "all stop the atoms farther apart"}}, {"energy_eV": 1000, "distance_Å": {"r²SCAN": 0.601, "LDA": 0.599, "PBE0": 0.601, "ωB97M-V": 0.602, "Hartree–Fock": 0.604, "MP2": 0.603, "CCSD(T)": 0.603, "ZBL": 0.585, "Kr–C": 0.579, "Molière": 0.628}, "formulas'_errors_in_%_of_r²SCAN's_distance": {"ZBL": -2.7, "Kr–C": -3.8, "Molière": 4.4}, "of_the_methods_but_Hartree–Fock": {"spread_in_%_of_r²SCAN's_distance": 0.5, "against_ZBL": "all stop the atoms farther apart"}}, {"energy_eV": 3000, "distance_Å": {"r²SCAN": 0.4065, "LDA": 0.4057, "PBE0": 0.4064, "ωB97M-V": 0.4066, "Hartree–Fock": 0.4072, "MP2": 0.4069, "CCSD(T)": 0.4069, "ZBL": 0.4039, "Kr–C": 0.4004, "Molière": 0.4209}, "formulas'_errors_in_%_of_r²SCAN's_distance": {"ZBL": -0.6, "Kr–C": -1.5, "Molière": 3.5}, "of_the_methods_but_Hartree–Fock": {"spread_in_%_of_r²SCAN's_distance": 0.3, "against_ZBL": "all stop the atoms farther apart"}}]}, "momentum_transfer_cross_section": {"about": "The classical scattering integral of 1 − cos θ over the impact area, at that energy in the centre-of-mass frame, by our own quadrature. A calculated curve counts only where it's positive, so the pair's attraction is left out. The nuclear stopping is the energy that the moving atom loses to one at rest, integrated over the impact area, and so is that area times half its loss in a head-on collision. It's for the elements' mean masses, and leaves out electronic stopping.", "values": [{"energy_eV": 100, "area_Å²": {"r²SCAN": 5.25, "LDA": 5.15, "PBE0": 5.24, "ωB97M-V": 5.26, "Hartree–Fock": 5.37, "MP2": 5.26, "CCSD(T)": 5.27, "ZBL": 4.41, "Kr–C": 4.21, "Molière": 4.75}, "formulas'_errors_in_%_of_r²SCAN's_area": {"ZBL": -16.1, "Kr–C": -19.8, "Molière": -9.5}, "nuclear_stopping": {"Ar on Xe": {"energy_in_the_laboratory_eV": 130, "eV_Å²": {"r²SCAN": 245.0, "ZBL": 206.0}}, "Xe on Ar": {"energy_in_the_laboratory_eV": 429, "eV_Å²": {"r²SCAN": 805.0, "ZBL": 676.0}}}}, {"energy_eV": 300, "area_Å²": {"r²SCAN": 2.99, "LDA": 2.96, "PBE0": 2.99, "ωB97M-V": 3.0, "Hartree–Fock": 3.04, "MP2": 3.0, "CCSD(T)": 3.01, "ZBL": 2.62, "Kr–C": 2.54, "Molière": 2.96}, "formulas'_errors_in_%_of_r²SCAN's_area": {"ZBL": -12.6, "Kr–C": -15.2, "Molière": -1.0}, "nuclear_stopping": {"Ar on Xe": {"energy_in_the_laboratory_eV": 391, "eV_Å²": {"r²SCAN": 419.0, "ZBL": 366.0}}, "Xe on Ar": {"energy_in_the_laboratory_eV": 1286, "eV_Å²": {"r²SCAN": 1380.0, "ZBL": 1200.0}}}}, {"energy_eV": 1000, "area_Å²": {"r²SCAN": 1.45, "LDA": 1.44, "PBE0": 1.45, "ωB97M-V": 1.45, "Hartree–Fock": 1.46, "MP2": 1.45, "CCSD(T)": 1.45, "ZBL": 1.36, "Kr–C": 1.32, "Molière": 1.57}, "formulas'_errors_in_%_of_r²SCAN's_area": {"ZBL": -6.3, "Kr–C": -8.6, "Molière": 8.5}, "nuclear_stopping": {"Ar on Xe": {"energy_in_the_laboratory_eV": 1304, "eV_Å²": {"r²SCAN": 675.0, "ZBL": 632.0}}, "Xe on Ar": {"energy_in_the_laboratory_eV": 4287, "eV_Å²": {"r²SCAN": 2220.0, "ZBL": 2080.0}}}}, {"energy_eV": 3000, "area_Å²": {"r²SCAN": 0.698, "LDA": 0.695, "PBE0": 0.698, "ωB97M-V": 0.699, "Hartree–Fock": 0.702, "MP2": 0.701, "CCSD(T)": 0.701, "ZBL": 0.676, "Kr–C": 0.664, "Molière": 0.761}, "formulas'_errors_in_%_of_r²SCAN's_area": {"ZBL": -3.1, "Kr–C": -4.9, "Molière": 9.0}, "nuclear_stopping": {"Ar on Xe": {"energy_in_the_laboratory_eV": 3913, "eV_Å²": {"r²SCAN": 977.0, "ZBL": 947.0}}, "Xe on Ar": {"energy_in_the_laboratory_eV": 12860, "eV_Å²": {"r²SCAN": 3210.0, "ZBL": 3110.0}}}}]}, "electronic_states": {"about": "In r²SCAN. The screening is the energy as a share of the bare nuclei's repulsion. The spin is the excess of electrons with one spin over those with the other, or 2S. Where S² is well over S(S + 1), the determinant mixes several spin states, and its spin needn't be the true ground state's. Other methods' spins are given where their lowest configuration's differs. A dipole is positive if the second atom's end is. The next configuration's energy is over the lowest's, and is given only where one that was run lies within 1 eV. It has to differ in its numbers of σ, π, δ or φ electrons, or of doubly filled orbitals.", "values": [{"distance_Å": 0.25, "screening": 0.179, "electrons": "28 σ, 29 π, 12 δ, 3 φ", "S²": 2.01, "highest_filled_level_eV": -3.5, "dipole_D": 2.17, "next_configuration_eV": 0.95, "starts_tried": 23}, {"distance_Å": 0.3, "screening": 0.141, "electrons": "29 σ, 30 π, 12 δ, 1 φ", "S²": 2.68, "highest_filled_level_eV": -3.9, "dipole_D": 1.0, "starts_tried": 20}, {"distance_Å": 0.35, "screening": 0.111, "electrons": "28 σ, 32 π, 12 δ", "spin": 0, "S²": 0.0, "highest_filled_level_eV": -3.96, "dipole_D": -4.32, "next_configuration_eV": 0.65, "starts_tried": 10}, {"distance_Å": 0.4, "screening": 0.0895, "electrons": "28 σ, 32 π, 12 δ", "spin": 0, "S²": 0.0, "highest_filled_level_eV": -4.13, "dipole_D": -4.58, "starts_tried": 8}, {"distance_Å": 0.45, "screening": 0.0735, "electrons": "28 σ, 32 π, 12 δ", "spin": 0, "S²": 0.0, "highest_filled_level_eV": -4.03, "dipole_D": -4.87, "next_configuration_eV": 0.66, "starts_tried": 9}, {"distance_Å": 0.5, "screening": 0.0614, "electrons": "30 σ, 30 π, 12 δ", "S²": 2.01, "highest_filled_level_eV": -3.68, "dipole_D": -4.37, "next_configuration_eV": 0.45, "starts_tried": 17}, {"distance_Å": 0.6, "screening": 0.0432, "electrons": "30 σ, 30 π, 12 δ", "S²": 2.01, "highest_filled_level_eV": -3.73, "dipole_D": -1.41, "starts_tried": 17}, {"distance_Å": 0.7, "screening": 0.0306, "electrons": "30 σ, 30 π, 12 δ", "S²": 2.01, "highest_filled_level_eV": -3.62, "dipole_D": 0.7, "starts_tried": 23}, {"distance_Å": 0.8, "screening": 0.0228, "electrons": "30 σ, 31 π, 11 δ", "S²": 2.01, "highest_filled_level_eV": -3.72, "dipole_D": 0.38, "next_configuration_eV": 0.64, "starts_tried": 18}, {"distance_Å": 0.9, "screening": 0.0174, "electrons": "30 σ, 32 π, 10 δ", "highest_filled_level_eV": -4.29, "dipole_D": -0.84, "next_configuration_eV": 0.79, "starts_tried": 20}, {"distance_Å": 1.0, "screening": 0.0135, "electrons": "30 σ, 32 π, 10 δ", "highest_filled_level_eV": -2.85, "dipole_D": -1.11, "next_configuration_eV": 0.69, "starts_tried": 17}, {"distance_Å": 1.1, "screening": 0.0105, "electrons": "30 σ, 32 π, 10 δ", "S²": 2.01, "highest_filled_level_eV": -1.95, "dipole_D": -1.11, "next_configuration_eV": 0.57, "starts_tried": 18}, {"distance_Å": 1.2, "screening": 0.00815, "electrons": "31 σ, 32 π, 9 δ", "highest_filled_level_eV": -2.68, "dipole_D": 0.24, "next_configuration_eV": 0.58, "starts_tried": 17}, {"distance_Å": 1.3, "screening": 0.0063, "electrons": "31 σ, 32 π, 9 δ", "highest_filled_level_eV": -2.1, "dipole_D": -0.02, "spin_in_other_methods": {"LDA": 0, "PBE0": 0, "ωB97M-V": 0, "Hartree–Fock": 0, "MP2": 0, "CCSD(T)": 0}, "next_configuration_eV": 0.07, "starts_tried": 14}, {"distance_Å": 1.4, "screening": 0.0049, "electrons": "32 σ, 32 π, 8 δ", "spin": 0, "S²": 0.0, "highest_filled_level_eV": -2.86, "dipole_D": 0.27, "next_configuration_eV": 0.7, "starts_tried": 13}, {"distance_Å": 1.5, "screening": 0.00388, "electrons": "32 σ, 32 π, 8 δ", "spin": 0, "S²": 0.0, "highest_filled_level_eV": -2.85, "dipole_D": -0.29, "next_configuration_eV": 0.91, "starts_tried": 12}, {"distance_Å": 1.6, "screening": 0.00312, "electrons": "32 σ, 32 π, 8 δ", "spin": 0, "S²": 0.0, "highest_filled_level_eV": -2.79, "dipole_D": -1.1, "next_configuration_eV": 0.95, "starts_tried": 12}, {"distance_Å": 1.8, "screening": 0.00201, "electrons": "32 σ, 32 π, 8 δ", "spin": 0, "S²": 0.0, "highest_filled_level_eV": -3.12, "dipole_D": -2.39, "starts_tried": 6}, {"screening": 0.00127, "electrons": "32 σ, 32 π, 8 δ", "spin": 0, "S²": 0.0, "highest_filled_level_eV": -4.26, "dipole_D": -1.98, "starts_tried": 5}, {"distance_Å": 2.2, "screening": 0.000783, "electrons": "32 σ, 32 π, 8 δ", "spin": 0, "S²": 0.0, "highest_filled_level_eV": -5.44, "dipole_D": -1.38, "starts_tried": 5}, {"distance_Å": 2.4, "screening": 0.000467, "electrons": "32 σ, 32 π, 8 δ", "spin": 0, "S²": 0.0, "highest_filled_level_eV": -6.43, "dipole_D": -0.92, "starts_tried": 5}, {"distance_Å": 2.6, "screening": 0.000269, "electrons": "32 σ, 32 π, 8 δ", "spin": 0, "S²": 0.0, "highest_filled_level_eV": -7.16, "dipole_D": -0.6, "starts_tried": 5}, {"distance_Å": 2.8, "screening": 0.00015, "electrons": "32 σ, 32 π, 8 δ", "spin": 0, "S²": 0.0, "highest_filled_level_eV": -7.68, "dipole_D": -0.39, "starts_tried": 5}, {"distance_Å": 3.0, "screening": 7.96e-05, "electrons": "32 σ, 32 π, 8 δ", "spin": 0, "S²": 0.0, "highest_filled_level_eV": -8.04, "dipole_D": -0.25, "starts_tried": 5}, {"distance_Å": 3.25, "screening": 3.3e-05, "electrons": "32 σ, 32 π, 8 δ", "spin": 0, "S²": 0.0, "highest_filled_level_eV": -8.31, "dipole_D": -0.14, "starts_tried": 5}, {"distance_Å": 3.5, "screening": 1.15e-05, "electrons": "32 σ, 32 π, 8 δ", "spin": 0, "S²": 0.0, "highest_filled_level_eV": -8.45, "dipole_D": -0.07, "starts_tried": 5}, {"distance_Å": 3.75, "screening": 2.28e-06, "electrons": "32 σ, 32 π, 8 δ", "spin": 0, "S²": 0.0, "highest_filled_level_eV": -8.53, "dipole_D": -0.04, "starts_tried": 5}]}, "convergence_with_the_basis": [{"distance_Å": 0.4, "r²SCAN_eV": {"double_zeta": 3169.1, "triple_zeta": 3131.0, "quadruple_zeta": 3124.3}, "triple_over_quadruple_in_%": 0.2}, {"distance_Å": 0.9, "r²SCAN_eV": {"double_zeta": 276.3, "triple_zeta": 270.8, "quadruple_zeta": 270.0}, "triple_over_quadruple_in_%": 0.3}, {"distance_Å": 1.6, "r²SCAN_eV": {"double_zeta": 27.65, "triple_zeta": 27.27, "quadruple_zeta": 27.14}, "triple_over_quadruple_in_%": 0.5}, {"distance_Å": 2.4, "r²SCAN_eV": {"double_zeta": 2.754, "triple_zeta": 2.723, "quadruple_zeta": 2.715}, "triple_over_quadruple_in_%": 0.3}], "against_VASP": {"about": "How close VASP's PAW files can come. These are other runs than those above: r²SCAN without spin and with Fermi smearing of 0.3 eV, for the pair and its atoms, so that both codes treat spin and occupations alike. The values are free energies. VASP had its PBE-made files, a cubic box of 11 Å and the stated cutoff. Its error is against PySCF with all electrons, and includes those of its frozen cores, its overlapping spheres, its cutoff and its box, and that of PySCF's basis. The box's reached 3.5% in tests with Cs, at 3 eV. VASP's error is given as a percentage only where the all-electron repulsion is over 3 eV. A null is a run that didn't converge or finish, as VASP's may not where its spheres overlap far.", "values": [{"distance_Å": 0.9, "all_electrons_eV": 271.0, "VASP_eV": {"Ar and Xe at 400 eV": 302.2, "Ar_GW and Xe_sv_GW at 900 eV": 248.2}, "error_in_%": {"Ar and Xe at 400 eV": 11.5, "Ar_GW and Xe_sv_GW at 900 eV": -8.4}}, {"distance_Å": 1.0, "all_electrons_eV": 189.6, "VASP_eV": {"Ar and Xe at 400 eV": 214.6, "Ar_GW and Xe_sv_GW at 900 eV": 179.2}, "error_in_%": {"Ar and Xe at 400 eV": 13.2, "Ar_GW and Xe_sv_GW at 900 eV": -5.5}}, {"distance_Å": 1.1, "all_electrons_eV": 134.2, "VASP_eV": {"Ar and Xe at 400 eV": 150.9, "Ar_GW and Xe_sv_GW at 900 eV": 133.1}, "error_in_%": {"Ar and Xe at 400 eV": 12.4, "Ar_GW and Xe_sv_GW at 900 eV": -0.8}}, {"distance_Å": 1.2, "all_electrons_eV": 95.06, "VASP_eV": {"Ar and Xe at 400 eV": 105.9, "Ar_GW and Xe_sv_GW at 900 eV": 96.87}, "error_in_%": {"Ar and Xe at 400 eV": 11.4, "Ar_GW and Xe_sv_GW at 900 eV": 1.9}}, {"distance_Å": 1.3, "all_electrons_eV": 67.59, "VASP_eV": {"Ar and Xe at 400 eV": 75.06, "Ar_GW and Xe_sv_GW at 900 eV": 69.53}, "error_in_%": {"Ar and Xe at 400 eV": 11.1, "Ar_GW and Xe_sv_GW at 900 eV": 2.9}}, {"distance_Å": 1.4, "all_electrons_eV": 48.83, "VASP_eV": {"Ar and Xe at 400 eV": 54.18, "Ar_GW and Xe_sv_GW at 900 eV": 49.99}, "error_in_%": {"Ar and Xe at 400 eV": 10.9, "Ar_GW and Xe_sv_GW at 900 eV": 2.4}}, {"distance_Å": 1.5, "all_electrons_eV": 36.12, "VASP_eV": {"Ar and Xe at 400 eV": 39.93, "Ar_GW and Xe_sv_GW at 900 eV": 36.56}, "error_in_%": {"Ar and Xe at 400 eV": 10.6, "Ar_GW and Xe_sv_GW at 900 eV": 1.2}}, {"distance_Å": 1.6, "all_electrons_eV": 27.19, "VASP_eV": {"Ar and Xe at 400 eV": 29.86, "Ar_GW and Xe_sv_GW at 900 eV": 27.28}, "error_in_%": {"Ar and Xe at 400 eV": 9.8, "Ar_GW and Xe_sv_GW at 900 eV": 0.3}}, {"distance_Å": 1.8, "all_electrons_eV": 15.63, "VASP_eV": {"Ar and Xe at 400 eV": 16.82, "Ar_GW and Xe_sv_GW at 900 eV": 15.59}, "error_in_%": {"Ar and Xe at 400 eV": 7.6, "Ar_GW and Xe_sv_GW at 900 eV": -0.2}}, {"distance_Å": 2.0, "all_electrons_eV": 8.903, "VASP_eV": {"Ar and Xe at 400 eV": 9.382, "Ar_GW and Xe_sv_GW at 900 eV": 8.877}, "error_in_%": {"Ar and Xe at 400 eV": 5.4, "Ar_GW and Xe_sv_GW at 900 eV": -0.3}}, {"distance_Å": 2.2, "all_electrons_eV": 4.98, "VASP_eV": {"Ar and Xe at 400 eV": 5.167, "Ar_GW and Xe_sv_GW at 900 eV": 4.965}, "error_in_%": {"Ar and Xe at 400 eV": 3.8, "Ar_GW and Xe_sv_GW at 900 eV": -0.3}}]}, "run_times": ["a free atom's levels in PySCF, in r²SCAN and then Hartree–Fock, to choose its frozen core, 2 runs (1 atoms): 3 to 4 s each on 16 vCPUs (AMD EPYC).", "all-electron runs of a free atom in PySCF: a search of its configurations in r²SCAN, and then LDA, PBE0, ωB97M-V, Hartree–Fock, MP2 and CCSD(T), 2 runs (1 atoms): 6 to 33 s each on 16 vCPUs (AMD EPYC, Intel Xeon).", "all-electron runs of the pair at each distance in PySCF: a search of its configurations in r²SCAN, and then LDA, PBE0, ωB97M-V, Hartree–Fock, MP2 and CCSD(T) (2 atoms): 2,369 s on 32 vCPUs (Intel Xeon).", "a search of the pair's configurations, in all-electron Hartree–Fock in PySCF (2 atoms): 658 s on 16 vCPUs (AMD EPYC).", "all-electron r²SCAN single points without spin in PySCF, of the pair and its atoms (2 atoms): 79 s on 16 vCPUs (AMD EPYC)."]}